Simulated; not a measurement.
{"series": "The Al adatom on Al4Ca (space group I4/mmm)", "what_changes": "the face", "about": "These values are gathered from the members' own records, and the series may have further members that aren't given here. A pair of members is compared in the methods that have both. The methods disagree on it if two put it in opposite orders, each by more than any stated margin, and it's otherwise too close to tell if one is within that margin. Signs are counted likewise. A percentage is null where the mean size is within the margin. Agreement between methods doesn't show that they're right.", "quantities": [{"quantity": "its migration barrier in the easiest direction, in eV", "methods_and_checks": ["Plane-wave DFT, on the structures of each member's meta-GGA, which began from a learned potential's search. PBEsol and RPBE are single points. A migration barrier is the highest saddle of the lowest route found on which the defect advances without end, over the lowest form that has the same atoms, which needn't lie on that route. The faces are bare and relaxed, and are ideal cuts unless a note says otherwise. A plane's energy here is the mean of an ideal cut's two sides, so a single face of another plane can be lower. This method missed its lab check. The main method differed from 11 measured barriers of a metal's own adatom, on faces of Al, Cu, Ir, Rh and W, by 22% on average (9 too high), and gave no value for 1 more. Our limit for passing is 20%. Vacancies, formation energies and compounds' faces are unchecked."], "members": [{"member": "(001)"}, {"member": "(101)", "note": "Its cell has 70 sites. From the route's own lowest form its barrier is 0.58 eV in r²SCAN. In r²SCAN the Al adatom on (101) forms for under 0.15 eV, so in equilibrium this face wouldn't stay as it was cut. In r²SCAN the Ca adatom on (101) forms for under 0.15 eV, so in equilibrium this face wouldn't stay as it was cut.", "r²SCAN": 0.63, "PBEsol": 0.41, "RPBE": 0.48}, {"member": "(112)", "note": "Its cell has 80 sites.", "r²SCAN": 0.75, "PBEsol": 0.62, "RPBE": 0.67}]}, {"quantity": "its activation energy in the easiest direction, with its effective formation from the bulk at the exact composition, in eV", "methods_and_checks": ["Plane-wave DFT, on the structures of each member's meta-GGA, which began from a learned potential's search. PBEsol and RPBE are single points. A migration barrier is the highest saddle of the lowest route found on which the defect advances without end, over the lowest form that has the same atoms, which needn't lie on that route. The faces are bare and relaxed, and are ideal cuts unless a note says otherwise. A plane's energy here is the mean of an ideal cut's two sides, so a single face of another plane can be lower. This method missed its lab check. The main method differed from 11 measured barriers of a metal's own adatom, on faces of Al, Cu, Ir, Rh and W, by 22% on average (9 too high), and gave no value for 1 more. Our limit for passing is 20%. Vacancies, formation energies and compounds' faces are unchecked."], "members": [{"member": "(001)"}, {"member": "(112)", "note": "Its cell has 80 sites.", "r²SCAN": 1.29, "PBEsol": 1.08, "RPBE": 1.08}]}]}